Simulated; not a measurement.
{"material": "amorphous Si₀.₇Zr₀.₃O₂ on Si", "family": "amorphous insulators on silicon, germanium and other cubic channels", "design": {"channel": "Si", "host": "Si", "guest": "Zr", "share": 0.3, "nitrogen": 0}, "what": "one cell of amorphous Si₀.₇Zr₀.₃O₂", "formula": "Zr11O74Si26", "method": "Quenched from the melt with the learned potential PET-MAD, which also gave the vibrations, and relaxed with its cell in r²SCAN (our DFT code). The gap with vibrations is from one snapshot, so its difference from the gap at rest is noisy. A gap is at Γ. It passes over one filled level for every 20 anions, and up to as many empty ones that are spread over fewer than ten atoms. The optical permittivity is from r²SCAN in VASP.", "check_against_measurements": {"summary": "This method failed its check, against internal photoemission from one group on 12 channels and photoemission from seven groups on silicon. Between channels, a change in the insulator's conduction edge over the channel's valence edge was 0.68 eV off (root mean square), where 0.5 was allowed and predicting no change gives 0.70. A change of insulator was 0.69 eV off for electrons, against 0.64, and 0.87 for holes, against 0.92. Without silica, both were about twice as far off as predicting no change. Against internal photoemission, the conduction edges of insulators other than silica lay 0.5 eV too low on silicon, on average, and 0.5 eV too high on germanium. Barriers for holes were 0.7 eV too high on average, and Al₂O₃'s and HfO₂'s on silicon 0.9 to 2.3 eV too high. Nine of the alloy channels weren't compared, SiGe among them. The channel's gap, which the barrier for electrons subtracts, is unchecked, as are the density, the permittivity and the bonds.", "properties": {}}, "caveats": ["By our own rule, a cell is partly crystallised if its cations' strongest Bragg peak is over half a perfect crystal's. Glassy ones have 0.15 to 0.4 of it, and some lie between.", "The hybrid's gaps of these glasses can miss those of real films by about 2 eV either way. Silica's is 9.9 eV against a measured 8.9 (Afanas'ev and Stesmans, 2000)."], "quench_ps": 13.8, "partly_crystallised": false, "density_g_cm3": 2.992, "optical_permittivity_zz": 2.663, "gap_ev": {"r2scan": 5.127, "hse06": 6.327, "dielectric_dependent_pbe0": 8.408, "dielectric_dependent_pbe0_with_vibrations": 8.42}, "cations": {"Si": {"anions_around": 4.0, "median_bond_angstrom": 1.625}, "Zr": {"anions_around": 5.545, "median_bond_angstrom": 2.08}}, "largest_force_left_ev_angstrom": 0.044, "structure_from_learned_potential": {"lattice_angstrom": [[11.749, 0.0, 0.0], [0.0, 11.749, 0.0], [0.0, 0.0, 11.749]], "sites_fractional": [["Si", 0.1396, 0.3535, 0.2882], ["O", 0.8676, 0.818, 0.7228], ["Zr", 0.2725, 0.6887, 0.1352], ["O", 0.7409, 0.0756, 0.7099], ["O", 0.085, 0.2947, 0.1759], ["Si", 0.4833, 0.889, 0.6997], ["Si", 0.7429, 0.3397, 0.212], ["O", 0.039, 0.1868, 0.9943], ["O", 0.6695, 0.2451, 0.2786], ["O", 0.8953, 0.8911, 0.3138], ["O", 0.4334, 0.3363, 0.6689], ["Si", 0.3811, 0.3589, 0.2682], ["Zr", 0.2509, 0.3188, 0.7238], ["O", 0.6751, 0.9055, 0.4869], ["O", 0.1304, 0.3969, 0.9824], ["O", 0.1369, 0.1805, 0.7474], ["O", 0.4584, 0.9686, 0.5875], ["O", 0.8679, 0.5674, 0.124], ["O", 0.4037, 0.3605, 0.4027], ["Si", 0.5085, 0.5685, 0.2324], ["O", 0.3, 0.8511, 0.1221], ["O", 0.34, 0.4043, 0.8571], ["Si", 0.2667, 0.9786, 0.0892], ["Si", 0.7104, 0.5393, 0.3795], ["O", 0.6588, 0.2651, 0.7942], ["O", 0.1177, 0.72, 0.0481], ["O", 0.852, 0.2777, 0.1592], ["O", 0.8962, 0.9699, 0.5243], ["O", 0.2148, 0.9736, 0.6647], ["O", 0.4798, 0.9022, 0.3754], ["Si", 0.8042, 0.9072, 0.212], ["Zr", 0.4969, 0.4072, 0.5295], ["O", 0.3571, 0.1856, 0.7965], ["O", 0.4799, 0.2312, 0.9951], ["O", 0.1028, 0.5979, 0.8651], ["Si", 0.0529, 0.7111, 0.9314], ["Si", 0.6074, 0.9559, 0.3799], ["O", 0.2568, 0.6246, 0.6679], ["Zr", 0.8125, 0.6379, 0.6346], ["O", 0.8155, 0.783, 0.1492], ["O", 0.6771, 0.3886, 0.1], ["O", 0.7294, 0.5404, 0.5166], ["Zr", 0.8864, 0.1506, 0.0578], ["Si", 0.6713, 0.2024, 0.4107], ["O", 0.4657, 0.4413, 0.1991], ["O", 0.9307, 0.4654, 0.9243], ["Si", 0.0067, 0.1431, 0.7105], ["Si", 0.0645, 0.4663, 0.8856], ["Si", 0.8511, 0.6689, 0.2166], ["Zr", 0.1628, 0.0835, 0.3457], ["O", 0.6779, 0.9311, 0.2628], ["Si", 0.9967, 0.8688, 0.7359], ["O", 0.6176, 0.8629, 0.7168], ["O", 0.7562, 0.6511, 0.314], ["Zr", 0.4952, 0.2888, 0.8389], ["Si", 0.7683, 0.1781, 0.798], ["Si", 0.1302, 0.2746, 0.0473], ["O", 0.385, 0.0521, 0.0876], ["Si", 0.3872, 0.9394, 0.4713], ["O", 0.9916, 0.1013, 0.3591], ["O", 0.7808, 0.1429, 0.9309], ["O", 0.1834, 0.034, 0.1868], ["O", 0.4229, 0.77, 0.6748], ["O", 0.3351, 0.5799, 0.0146], ["O", 0.5969, 0.5938, 0.1262], ["O", 0.0627, 0.8183, 0.8447], ["O", 0.9679, 0.6748, 0.2963], ["O", 0.5728, 0.5424, 0.357], ["O", 0.1704, 0.252, 0.3733], ["O", 0.6264, 0.3027, 0.4928], ["O", 0.0695, 0.8209, 0.6207], ["O", 0.0597, 0.4578, 0.3356], ["O", 0.0809, 0.6366, 0.4723], ["Zr", 0.2759, 0.0359, 0.811], ["O", 0.1115, 0.9305, 0.4475], ["O", 0.2131, 0.4041, 0.5826], ["Zr", 0.9695, 0.8221, 0.4397], ["O", 0.3082, 0.043, 0.4282], ["O", 0.9919, 0.007, 0.7465], ["O", 0.1822, 0.6403, 0.2688], ["O", 0.9495, 0.5637, 0.659], ["O", 0.8465, 0.0059, 0.1293], ["O", 0.429, 0.6033, 0.8104], ["O", 0.1025, 0.4151, 0.7631], ["O", 0.901, 0.2164, 0.7648], ["O", 0.2952, 0.8367, 0.5053], ["O", 0.5908, 0.0913, 0.4045], ["O", 0.8433, 0.7445, 0.5198], ["O", 0.4657, 0.5645, 0.5907], ["Si", 0.3945, 0.6386, 0.6811], ["Si", 0.1818, 0.8909, 0.5623], ["O", 0.2153, 0.9897, 0.9604], ["O", 0.2564, 0.412, 0.2436], ["O", 0.9956, 0.1583, 0.5738], ["O", 0.525, 0.4602, 0.946], ["Si", 0.3968, 0.5193, 0.9123], ["O", 0.9147, 0.6858, 0.9402], ["Si", 0.0783, 0.5952, 0.3397], ["Si", 0.9186, 0.1, 0.4731], ["Zr", 0.1235, 0.5408, 0.6202], ["Si", 0.8602, 0.5679, 0.9852], ["O", 0.4134, 0.6619, 0.2361], ["O", 0.7277, 0.5515, 0.949], ["O", 0.4204, 0.9507, 0.8056], ["O", 0.7694, 0.4351, 0.3098], ["Si", 0.6297, 0.4979, 0.0329], ["O", 0.2595, 0.2304, 0.0371], ["O", 0.3965, 0.2341, 0.213], ["Zr", 0.7511, 0.9285, 0.6331], ["Si", 0.3842, 0.1886, 0.0835], ["O", 0.7973, 0.1626, 0.4543]]}, "structure_after_r2scan": {"lattice_angstrom": [[11.556, 0.641, -0.018], [0.641, 11.95, -0.202], [-0.018, -0.202, 11.765]], "sites_fractional": [["Si", 0.1334, 0.3629, 0.2543], ["O", 0.8732, 0.8413, 0.7178], ["Zr", 0.2616, 0.6903, 0.1389], ["O", 0.7371, 0.075, 0.7194], ["O", 0.0727, 0.3457, 0.1312], ["Si", 0.5034, 0.8618, 0.6858], ["Si", 0.7515, 0.342, 0.2257], ["O", 0.0451, 0.1742, 0.996], ["O", 0.6654, 0.2694, 0.2917], ["O", 0.8963, 0.9023, 0.3125], ["O", 0.4218, 0.2839, 0.6829], ["Si", 0.3828, 0.3565, 0.2649], ["Zr", 0.2442, 0.3082, 0.7425], ["O", 0.6794, 0.9373, 0.468], ["O", 0.1409, 0.3528, 0.9187], ["O", 0.1387, 0.1748, 0.7446], ["O", 0.4708, 0.9455, 0.5803], ["O", 0.8738, 0.5746, 0.1269], ["O", 0.3804, 0.3591, 0.4003], ["Si", 0.5003, 0.5642, 0.2445], ["O", 0.3072, 0.8407, 0.1123], ["O", 0.3503, 0.4079, 0.8572], ["Si", 0.2775, 0.9707, 0.0869], ["Si", 0.7102, 0.5512, 0.3835], ["O", 0.6571, 0.271, 0.8038], ["O", 0.1068, 0.72, 0.0451], ["O", 0.8603, 0.2564, 0.1816], ["O", 0.899, 0.9797, 0.5263], ["O", 0.2285, 0.9641, 0.6616], ["O", 0.4834, 0.9243, 0.3593], ["Si", 0.8078, 0.9162, 0.2062], ["Zr", 0.4423, 0.3836, 0.5526], ["O", 0.3473, 0.1768, 0.827], ["O", 0.4882, 0.209, 0.0015], ["O", 0.1047, 0.5798, 0.8679], ["Si", 0.0457, 0.7018, 0.9272], ["Si", 0.603, 0.9852, 0.3637], ["O", 0.2511, 0.644, 0.6759], ["Zr", 0.8023, 0.6759, 0.6332], ["O", 0.8077, 0.7879, 0.1552], ["O", 0.6969, 0.3906, 0.1061], ["O", 0.7437, 0.57, 0.516], ["Zr", 0.8951, 0.1393, 0.0628], ["Si", 0.6558, 0.2187, 0.4171], ["O", 0.4709, 0.4367, 0.2134], ["O", 0.9331, 0.463, 0.9294], ["Si", 0.0106, 0.1373, 0.712], ["Si", 0.0557, 0.4569, 0.8649], ["Si", 0.8415, 0.6744, 0.2222], ["Zr", 0.1571, 0.0835, 0.3412], ["O", 0.6776, 0.9655, 0.2464], ["Si", 0.0054, 0.8705, 0.7333], ["O", 0.6458, 0.8236, 0.6816], ["O", 0.7403, 0.6565, 0.3092], ["Zr", 0.4924, 0.2766, 0.8519], ["Si", 0.7691, 0.1766, 0.8052], ["Si", 0.1301, 0.2683, 0.0266], ["O", 0.3932, 0.0389, 0.0979], ["Si", 0.3919, 0.9384, 0.4649], ["O", 0.9839, 0.1059, 0.3612], ["O", 0.7865, 0.1433, 0.937], ["O", 0.1836, 0.0262, 0.1837], ["O", 0.4427, 0.7483, 0.6713], ["O", 0.3271, 0.5675, 0.0295], ["O", 0.5817, 0.5888, 0.1353], ["O", 0.0613, 0.8009, 0.839], ["O", 0.9536, 0.679, 0.3096], ["O", 0.5715, 0.5513, 0.365], ["O", 0.1541, 0.2488, 0.3222], ["O", 0.5996, 0.3115, 0.508], ["O", 0.0817, 0.8256, 0.6148], ["O", 0.0568, 0.4649, 0.3245], ["O", 0.0852, 0.6305, 0.4752], ["Zr", 0.2929, 0.0251, 0.8082], ["O", 0.1139, 0.928, 0.4422], ["O", 0.2469, 0.4146, 0.6062], ["Zr", 0.9734, 0.8281, 0.4369], ["O", 0.2993, 0.0468, 0.4403], ["O", 0.0085, 0.0061, 0.7513], ["O", 0.1672, 0.6483, 0.2691], ["O", 0.9528, 0.6058, 0.6704], ["O", 0.8624, 0.9932, 0.1166], ["O", 0.4146, 0.6132, 0.8328], ["O", 0.0783, 0.4176, 0.7333], ["O", 0.8973, 0.2118, 0.7685], ["O", 0.311, 0.8356, 0.4909], ["O", 0.5736, 0.1185, 0.3951], ["O", 0.8401, 0.7737, 0.5165], ["O", 0.4585, 0.5327, 0.6234], ["Si", 0.3907, 0.6338, 0.6982], ["Si", 0.1911, 0.8894, 0.5553], ["O", 0.2335, 0.9846, 0.9551], ["O", 0.2552, 0.4086, 0.2232], ["O", 0.9952, 0.1549, 0.576], ["O", 0.5302, 0.4542, 0.9551], ["Si", 0.3979, 0.5177, 0.922], ["O", 0.9063, 0.6814, 0.9362], ["Si", 0.0741, 0.596, 0.341], ["Si", 0.913, 0.1056, 0.477], ["Zr", 0.1256, 0.5551, 0.6292], ["Si", 0.8571, 0.5724, 0.9896], ["O", 0.3939, 0.6572, 0.2513], ["O", 0.7227, 0.5556, 0.9616], ["O", 0.4488, 0.9349, 0.7953], ["O", 0.7801, 0.4406, 0.3181], ["Si", 0.6325, 0.4961, 0.0412], ["O", 0.2617, 0.2206, 0.0506], ["O", 0.4134, 0.2297, 0.2136], ["Zr", 0.7522, 0.9413, 0.6167], ["Si", 0.393, 0.1734, 0.0899], ["O", 0.7835, 0.1693, 0.4658]]}, "run_times": ["r²SCAN and HSE06 on the channel's crystal in our DFT code (8 atoms): 26 s on 16 vCPUs (Intel Xeon).", "melt, quench and vibrations of the glass with PET-MAD, 6 runs (111 atoms): 1,100 to 2,789 s each on 4 vCPUs (AMD EPYC, Intel Xeon).", "r²SCAN relaxation of the glass in our DFT code, 6 runs (111 atoms): 137 to 367 s each on 16 vCPUs (AMD EPYC, Intel Xeon).", "levels of the glass in our DFT code, once with HSE06 and twice with dielectric-dependent PBE0, 6 runs (111 atoms): 236 to 490 s each on 16 vCPUs (AMD EPYC, Intel Xeon).", "melt and quench of the insulator on the channel with PET-MAD, 10 runs (224 atoms): 1,197 to 2,901 s each on 16 vCPUs (AMD EPYC, Intel Xeon).", "r²SCAN relaxation of the stack in our DFT code, 10 runs (224 atoms): 91 to 194 s each on 16 vCPUs (AMD EPYC, Intel Xeon)."]}